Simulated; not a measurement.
{"formula": "Na4GeO3", "space_group": "Cc", "property": "refractive index and optical absorption", "method": {"name": "r²SCAN by independent particles, moved to HSE06's gap, without excitons, local fields, phonons or spin–orbit coupling", "program": "dft", "known_error": "In our tests on 54 crystals with direct gaps over 1.2 eV, it missed the refractive index measured below the gap by 3% on average, while Abbe numbers were about a quarter too high, and absorption near the edge was often only half the measured."}, "notes": ["The onsets share the error of HSE06's gap. In our tests on 31 oxides and halides of Zn, Cd, Ga, In, Ge, Sn or Sb, HSE06's gap was nearly always narrower than the measured one, by 0.55 eV on average.", "Coordinates of k are in the reciprocal axes of the conventional cell.", "The remaining notes are on the crystal's structure and ground state.", "The gap in r²SCAN is typically 20 to 30% too narrow, by our tests."], "structure": {"cell": {"a": 5.621, "b": 16.082, "c": 5.713, "beta": 110.53}, "sites": [["Na", "4a", 0, 0.0344, 0], ["Na", "4a", 0.0249, 0.1506, 0.4386], ["Na", "4a", 0.4632, 0.2586, 0.4731], ["Na", "4a", 0.4828, 0.0458, 0.4709], ["Ge", "4a", 0.4684, 0.1399, 0.9976], ["O", "4a", 0.2106, 0.432, 0.6954], ["O", "4a", 0.2518, 0.0708, 0.7633], ["O", "4a", 0.2789, 0.1577, 0.1995]], "relaxed_in": "r²SCAN", "starting_structure": "a calculated one from the Open Quantum Materials Database"}, "values": {"refractive_index_at_long_wavelengths": 1.83, "electronic_permittivity": 3.33, "refractive_index_at_589_nm": 1.94, "refractive_index_at_589_nm_by_polarisation": {"along b": 1.92, "at 24° from a": 1.93, "at 44° from c": 1.96}, "birefringence_at_long_wavelengths": 0.027, "birefringence_at_589_nm": 0.042, "abbe_number": 8.4, "onset_of_direct_absorption_at_1_per_μm_eV": 3.31, "onset_above_band_gap_eV": 0.55, "onset_of_direct_absorption_at_10_per_μm_eV": 3.38, "direct_absorption_at_589_nm_per_μm": 0, "efficiency_of_an_ideal_solar_cell_0.5_μm_thick_by_direct_absorption_percent": 2.8}, "ground_state": {"method": "r²SCAN", "program": "dft", "energy_above_hull_meV_per_atom": 14, "magnetic_order": "none"}, "notes_on_the_results": {"notes": ["Every transition is moved up by 0.52 eV, which makes the least direct gap 2.94 eV, as in HSE06. The band gap in HSE06 is 2.76 eV, and without phonons nothing is absorbed between the two.", "The transition across r²SCAN's least direct gap, at the zone-boundary point k = (0.5, 0.5, −0.5), is weak: its Kane energy 2|p|²/m is 0.02 eV, as a mean over polarisations. The first transition at that point whose mean Kane energy is 1 eV or more lies 1.06 eV higher.", "Direct absorption that is under 1 per μm, but can still matter in a thick piece, begins at the least direct gap of 2.94 eV.", "Some polarisation reaches 1 per μm at 3.04 eV, and at 3.36 eV all of them do, a spread of 0.32 eV. The first polarisation lies along b and the last at 54° from a, 90° apart.", "Up to 10 eV, the mean ε₂, smoothed by 0.1 eV, has peaks of 4.4 at 3.6 eV, 3.2 at 5.2 eV and 2.5 at 7.4 eV.", "Sunlight (AM1.5G) offers 3.4 mA/cm² above the band gap of 2.76 eV, of which a film 500 nm thick on a mirror, with no reflection at its front, absorbs 1.2 by direct transitions. With only the radiative loss of a perfect absorber with that gap, a film's efficiency would be 2.8%."]}, "run_times": {"this_property": ["HSE06 single point with band energies (16 atoms, 48 k-points, bands at 1 k-point): 14 s on 16 vCPUs (AMD EPYC).", "r²SCAN single point with independent-particle optics (16 atoms, 75 k-points, 119 bands, k·p interpolation between the k-points): 78 s on 4 vCPUs (Intel Xeon).", "r²SCAN single point with independent-particle optics (16 atoms, 75 k-points, 1 k-point for the optics, 24 empty bands): 51 s on 4 vCPUs (Intel Xeon).", "Together these used 12 vCPU-minutes."]}}